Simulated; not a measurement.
{"what": "Modifying a surface, as before an etch: added I, on bare Au(100)", "coverage": "8 I atoms in the cell, which is 5.9 per nm², or 1/2 for each (1×1) cell of the unreconstructed face", "series": "The coverage changes, through 1, 4, 8, 12 and 16 in the cell.", "method": "Plane-wave PAW DFT in our DFT code, with a smooth cutoff centred on 570 eV, a Γ-centred 3×3 mesh, a dipole correction, and Gaussian smearing of 0.2 eV, extrapolated to zero. Slabs and gases were relaxed in r²SCAN+rVV10. RPBE and rev-vdW-DF2 are single points on the r²SCAN+rVV10 structures and lattice, and of those only rev-vdW-DF2 has dispersion. The cell keeps the untreated lattice, so a modified layer can be strained. Energies have no zero-point, thermal or spin–orbit terms, and none is a barrier. Each slab's energy had a search for lower electronic states, spin-polarised ones included. Each gas is the lowest of a few shapes, in each functional's own lowest spin, which needn't be the measured ground state.", "starting_surface": "Au₈₀, over 134.5 Å². The slab was cut from the bulk crystal, with 5 atomic layers. The lowest 2 are held at the bulk's places. It lacks any reconstruction that needs a larger cell or another number of atoms, which the real clean face can have.", "search": "Basin hopping with short anneals, on the learned potentials PET-MAD-XS and PET-MAD-S (1.6), which have no spin, tried 19,603 structures, with the added atoms on the surface, in its bonds and beneath it. From the lowest, 200 more were tried on another learned potential. The lowest structures on like materials and with other added elements were also tried here, first on a learned potential. The surface's own atoms could move, but none was added or lost. A structure didn't count if a molecule had come off, if two like added atoms had bonded, if one lay among the held atoms, or if it stood over 6 Å above the starting top. DFT calculated 19 of them and relaxed 3, with PET-MAD-S choosing the optimiser's steps. DFT ranked them without spin, apart from the few that had a search for lower states. The lowest in this cell needn't be the real surface's form, nor one that it can reach.", "known_errors": "This kind's check against measurements passed for structures, and missed for energies and levels. In r²SCAN+rVV10, 25 bond lengths of adatoms on metals, Si and Ge were off by a mean 1.3% (0.03 Å), and the commonest site was right in all 30 layers, though for I on Ni(100) the lowest structure was a rebuilt one, and not the measured overlayer. It overbound H, O, Cl and I on metals by a mean 12% of the bond to the free atom (0.41 eV in 14 cases, against a mark of 8%), and by 28% in the four with a halogen. On those 14, rev-vdW-DF2 erred by 12% and RPBE by 5%. They take the lowest calculated coverage, which can be below the measured one. In r²SCAN+rVV10, eight changes of a work function, ionisation energy or electron affinity were off by a mean 38% (0.51 eV, against a mark of 25%), and 11 of 12 measured signs were right. The largest error was 87% (2.6 eV), for O on diamond, where the search found a rebuilt layer that the real surface needn't have. Against nine measured enthalpies of reactions among main-group gases, the bare electronic energies were off by a mean 2% (0.16 eV) in r²SCAN+rVV10, 8% in RPBE, 5% in rev-vdW-DF2 and 2% in HSE06. Against four of tungsten's fluorides, which also lack spin–orbit coupling, r²SCAN+rVV10 overbound by a mean 7% (0.9 eV). Removal energies haven't been checked against measurements, and aren't etch rates. They can jump by several eV between coverages, with how well the hole heals. Of about 1,600 whose remaining atoms another calculation also reached, a fifth were over 10% lower with the rest in its lowest known form. RPBE's removal energies can be far below the others'. In one test each on Si, TiN and HfO₂, relaxing the slabs in RPBE at its own volume raised them by 1, 5 and 19% (up to 0.65 eV), which closed under a fifth of that difference. A second search, twice as hard and from another seed, ended over 0.05 eV a cell above or below the first in 3 of 78 plain overlayers, and in 33 of 76 rebuilt layers. Those 33 differed by a median 3% of the mean reaction energy (0.04 eV), and four by over 10%. On the same structures and one k-point, VASP differed from our DFT code by a mean 0.7% in both 173 reaction energies (0.01 eV) and 100 removal energies (0.03 eV).", "lowest_structure_in_r²SCAN+rVV10": "The added atoms lie on the surface, and break none of its back bonds.", "reaction_energies_eV (negative is downhill)": [{"reaction": "1/2 I₂(g) → I(surface)", "mean_from_the_starting_surface": {"r²SCAN+rVV10": -1.45, "RPBE": -0.56, "rev-vdW-DF2": -1.21}, "methods_on_its_sign": "they agree", "mean_from_4_to_8_in_the_cell": {"r²SCAN+rVV10": -1.35, "RPBE": -0.39, "rev-vdW-DF2": -1.13}}, {"reaction": "I(g) → I(surface)", "mean_from_the_starting_surface": {"r²SCAN+rVV10": -2.49, "RPBE": -1.55, "rev-vdW-DF2": -2.32}, "methods_on_its_sign": "they agree"}, {"reaction": "HI(g) → I(surface) + 1/2 H₂(g)", "mean_from_the_starting_surface": {"r²SCAN+rVV10": -1.4, "RPBE": -0.52, "rev-vdW-DF2": -1.2}, "methods_on_its_sign": "they agree"}], "taking_off_an_atom": {"about": "The energy to take one atom of the surface into the gas, alone or with ligands from within 5 Å. PET-MAD-S ranked up to 12 unlike atoms that have enough within that reach, mostly with only their own and the nearest others, and DFT relaxed what the easiest of those left behind. That had no further search, so each value is an upper bound on its reaction's energy in this cell. A lone atom was taken from a modified site. Bonds and moves are net changes, since a like atom can drop into the hole. Only these products were tried.", "from_this_surface": [{"leaves_as": "Au(g)", "its_unpaired_electrons_in_r²SCAN+rVV10": 1, "energy_eV": {"r²SCAN+rVV10": 4.13, "RPBE": 2.56, "rev-vdW-DF2": 3.63}, "methods_on_the_sign": "they agree", "bonds_cut": {"Au–Au": 8, "Au–I": 1}, "net_bonds_gained_by_the_rest": {"Au–I": 1}, "atoms_tried": 1, "largest_move_of_the_rest_Å": 1.02}, {"leaves_as": "AuI(g)", "its_unpaired_electrons_in_r²SCAN+rVV10": 0, "energy_eV": {"r²SCAN+rVV10": 3.67, "RPBE": 1.3, "rev-vdW-DF2": 3.1}, "methods_on_the_sign": "they agree", "bonds_cut": {"Au–Au": 8, "Au–I": 1}, "its_ligands": "It had 1 of its 1 ligand already.", "atoms_tried": 1, "largest_move_of_the_rest_Å": 0.35}, {"leaves_as": "AuI₃(g)", "its_unpaired_electrons_in_r²SCAN+rVV10": 0, "energy_eV": {"r²SCAN+rVV10": 4.8, "RPBE": 1.08, "rev-vdW-DF2": 3.94}, "methods_on_the_sign": "they agree", "bonds_cut": {"Au–Au": 8, "Au–I": 5}, "net_bonds_gained_by_the_rest": {"Au–I": 3}, "its_ligands": "It had 1 of its 3 ligands, and took 2 from other atoms.", "atoms_tried": 1, "largest_move_of_the_rest_Å": 1.52}], "from_the_starting_surface": [{"leaves_as": "Au(g)", "its_unpaired_electrons_in_r²SCAN+rVV10": 1, "energy_eV": {"r²SCAN+rVV10": 4.23, "RPBE": 2.85, "rev-vdW-DF2": 3.81}, "methods_on_the_sign": "they agree", "bonds_cut": {"Au–Au": 8}, "atoms_tried": 1, "largest_move_of_the_rest_Å": 0.12}]}, "the_modified_layer": {"about": "All in r²SCAN+rVV10, as means over each group. For the surface's own atoms, two numbers are the values before and after the modification. Bonds are judged by distance. A back bond joins two of the starting surface's atoms, other than H and terminal groups, and counts as broken once it's 25% longer or another atom has gone into it. ICOHP (more negative for a stronger covalent bond, and not a bond energy) and the bond order ICOBI come from our DFT code's own, still provisional projection, and compare only between bonds of the same elements. Bader's charges are left out where their basins are in doubt. Löwdin's depend on the projection, and show only trends.", "added_atoms": [{"atoms": "8 I, bonded to 2 Au", "height_over_those_Å": 2.26, "Bader_charge_e": -0.11, "Löwdin_charge_e": -0.25, "I–Au": {"length_Å": 2.735, "ICOHP_eV": -1.57, "ICOBI": 0.31}}], "lowest_and_highest_added_atom_over_the_starting_top_Å": [2.27, 2.27], "mean_distance_to_the_nearest_like_added_atom_Å": {"I": 4.1}, "the_surface's_atoms": [{"atoms": "16 Au, bonded to 1 I of the added atoms", "rise_Å": 0.02, "Bader_charge_e": [-0.05, 0.04], "change_of_Löwdin_charge_e": 0.17, "back_bonds_an_atom": {"before": 8.0, "kept": 8.0}, "kept_back_bonds": {"to": "Au", "length_Å": [2.891, 2.9], "ICOHP_eV": [-0.71, -0.67], "ICOBI": [0.116, 0.102]}}], "broken_back_bonds_in_the_cell": 0}, "levels_eV": {"work_function_before_and_after": {"r²SCAN+rVV10": [5.12, 5.33], "RPBE": [4.85, 5.04], "rev-vdW-DF2": [5.31, 5.32]}, "its_change": {"r²SCAN+rVV10": 0.21, "RPBE": 0.19, "rev-vdW-DF2": 0.02}}, "other_structures": {"others_that_r²SCAN+rVV10_relaxed_to_within_0.01_to_0.2_eV_a_cell": 0, "some_with_other_sites_or_bonds (which needn't be the next lowest)": [{"r²SCAN+rVV10_energy_above_this_one_eV_a_cell": 0.77, "added_atoms": "8 I bonded to 2 Au. Broken bonds of the surface's own: 28. New ones: 12."}]}, "structure": {"about": "Relaxed in r²SCAN+rVV10, in Cartesian Å, and without its 48 deepest atoms.", "cell": [[11.597, 0.0, 0.0], [0.0, 11.597, 0.0], [0.0, 0.0, 28.0]], "added": ["I 11.60 4.34 12.46", "I 5.80 10.14 12.46", "I 8.70 7.24 12.46", "I 7.24 2.90 12.46", "I 2.90 1.44 12.46", "I 1.44 8.70 12.46", "I 10.14 11.60 12.46", "I 4.34 5.80 12.46"], "others": ["Au 7.15 7.27 10.20", "Au 1.35 1.47 10.20", "Au 7.34 10.12 10.20", "Au 10.05 4.37 10.20", "Au 1.54 4.33 10.20", "Au 4.25 10.17 10.20", "Au 7.27 1.35 10.20", "Au 7.23 4.44 10.20", "Au 1.43 10.24 10.20", "Au 4.33 7.34 10.20", "Au 10.12 1.54 10.20", "Au 1.47 7.15 10.20", "Au 4.37 4.25 10.20", "Au 10.24 7.22 10.20", "Au 10.17 10.05 10.20", "Au 4.44 1.43 10.20", "Au 5.81 5.80 8.15", "Au 5.80 0.01 8.15", "Au 8.70 8.71 8.15", "Au 8.71 2.90 8.15", "Au 0.01 11.60 8.15", "Au 0.00 5.81 8.15", "Au 2.90 2.91 8.15", "Au 2.91 8.70 8.15", "Au 8.70 5.79 8.15", "Au 2.90 11.59 8.15", "Au 5.80 8.69 8.15", "Au 11.60 2.89 8.15", "Au 8.69 11.60 8.15", "Au 2.89 5.80 8.15", "Au 5.79 2.90 8.15", "Au 11.59 8.70 8.15"]}, "run_times": ["r²SCAN+rVV10 relaxation of the starting surface in our DFT code, with other functionals' single points (80 atoms): 1,830 s on 16 vCPUs (AMD EPYC).", "r²SCAN+rVV10 relaxations of a gas in our DFT code, with other functionals' single points, 7 runs (1 to 4 atoms): 29 to 3,078 s each on 8 vCPUs (AMD EPYC, Intel Xeon).", "relaxations with the treatment undone, on the learned potential PET-MAD-S (1.6): 16 s on 32 vCPUs (AMD EPYC).", "r²SCAN+rVV10 relaxations of the surfaces that products leave behind, in our DFT code, with other functionals' single points, 2 runs (79 to 84 atoms): 999 to 5,833 s each on 32 vCPUs (AMD EPYC, Intel Xeon).", "basin hopping on the learned potentials PET-MAD-XS and PET-MAD-S (1.6), 2 runs (88 atoms): 928 to 1,281 s each on 16 vCPUs (Intel Xeon).", "random changes to structures, with no calculation: 8 s on 4 vCPUs (AMD EPYC).", "relaxations with a learned potential, and not DFT, 3 runs (88 atoms): 1 to 7 s each on one shared H100.", "r²SCAN+rVV10 relaxations of a coverage's candidates in our DFT code, with other functionals' single points (88 atoms): 3,294 s on 32 vCPUs (AMD EPYC)."]}